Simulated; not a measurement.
{"formula": "Cu13MnGe3S16", "space_group": "P-43n", "property": "band gap", "method": {"name": "HSE06, without phonons or spin–orbit coupling", "program": "dft", "known_error": "In our tests HSE06 left no gap in two magnets that are measured to have one of about 1 eV or more."}, "notes": ["The calculation keeps the crystal's symmetry, so it could miss a gap that needs orbitals or charges to order, or atoms to pair.", "The remaining notes are on the crystal's structure and ground state.", "r²SCAN can give a metal moments that are too large, or that the real one lacks, and can choose the wrong order."], "values": {"band_gap_eV": 0.0}, "structure": {"cell": {"a": 10.521}, "sites": [["Cu", "6c", 0.25, 0.5, 0], ["Cu", "8e", 0.2506, 0.2506, 0.2506], ["Cu", "12f", 0.2579, 0, 0], ["Mn", "2a", 0, 0, 0], ["Ge", "6d", 0.25, 0, 0.5], ["S", "8e", 0.377, 0.377, 0.377], ["S", "24i", 0.1225, 0.3734, 0.6283]], "relaxed_in": "r²SCAN", "starting_structure": "a guess, made by putting other elements into another crystal's structure, and relaxing or resizing it with learned potentials"}, "ground_state": {"method": "r²SCAN", "program": "dft", "energy_above_hull_meV_per_atom": 0, "band_gap_eV": 0.0, "magnetic_order": "antiferromagnetic"}, "run_times": {"this_property": ["HSE06 single point with band energies, 2 runs (66 atoms, 4 k-points, bands at 3 k-points, spin-polarised): 4.7 to 4.8 min each on 32 vCPUs (Intel Xeon).", "PBEsol+U single point, 2 runs (66 atoms, 4 k-points, spin-polarised): 52 to 55 s each on 4 vCPUs (Intel Xeon).", "PBEsol+U search for the lowest filling of the orbitals (66 atoms, 4 k-points, spin-polarised, light settings): 2.9 min on 4 vCPUs (Intel Xeon).", "Together these used 5.4 vCPU-hours."]}}